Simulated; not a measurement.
{"formula": "ZrSe2", "space_group": "P-3m1", "property": "relaxed structure and ground state", "method": {"name": "revPBE", "program": "dft", "in_general": "The crystal is relaxed with density functional theory in a plane-wave PAW code, using revPBE, a GGA functional, with spin. DFT starts from a learned potential's guess (PET-MAD or PET-OMat) where that lies near the starting structure, and from the starting structure too where the guess goes far. A few collinear magnetic orders are tried wherever a moment survives, and the relaxation keeps the starting symmetry unless such an order lowers it. All this is at 0 K, for perfectly ordered crystals, without zero-point energy, spin–orbit coupling, a Hubbard U or long-range dispersion forces."}, "caution": "Some of these results are doubtful; see the notes after them.", "structure": {"cell": {"a": 3.828, "c": 9.027}, "sites": [["Zr", "1a", 0, 0, 0], ["Se", "2d", "1/3", "2/3", 0.1754]], "relaxed_in": "revPBE", "starting_structure": "a calculated one from the Materials Project", "before_relaxation": {"space_group": "P-3m1", "cell": {"a": 3.811, "c": 6.4}, "sites": [["Zr", "1a", 0, 0, 0], ["Se", "2d", "1/3", "2/3", 0.2441]]}}, "values": {"volume_Å3_per_atom": 38.19, "density_g_per_cm3": 3.61, "formation_energy_eV_per_atom": -1.339, "band_gap_eV": 0.58, "least_direct_gap_eV": 1.17, "magnetic_order": "none"}, "notes_on_the_results": {"notes": ["Relaxed ZrSe₂: space group P-3m1, 3 atoms in the primitive cell, 38.19 Å³ per atom, 3.61 g/cm³", "Neighbours: Zr has 6 Se at 2.72 Å [ZrSe₆ octahedron]. Se has 3 Zr at 2.72 Å. The shortest Zr–Zr distance is 3.83 Å.", "The strongest bonds, judged by their lengths, form layers, and the shortest contact between those is Se–Se at 6.26 Å.", "DFT ends in this structure from a learned potential's guess, which lay near the starting structure.", "Formation energy: −1.339 eV per atom, from hcp Zr (space group P6_3/mmc) and trigonal Se (space group P3_121).", "Magnetism: no moments survive from a start with parallel spins.", "Band gap (revPBE): 0.58 eV, indirect, from Γ to L. The least direct gap is 1.17 eV, at Γ."], "on_the_method": {"caveats": ["Its layers, chains or molecules are all but unbound in this functional, so its volume probably depends on where the relaxation stopped."]}}, "run_times": {"this_calculation": ["revPBE single point, 2 runs (3 atoms): 2 s (576 k-points) and 5 s (144 k-points, spin-polarised) on 4 vCPUs.", "revPBE relaxation, 3 runs (3 atoms): from 5 s (243 k-points, 4 steps) to 26 s (288 k-points, 20 steps) on 4 vCPUs (AMD EPYC), summing to 52 s.", "revPBE single point with band energies, 3 runs (3 atoms, 243 k-points): from 2 s (bands at 20 k-points) to 3 s (bands at 11 k-points) on 4 vCPUs, summing to 8 s.", "Together these used 4.5 vCPU-minutes."]}}